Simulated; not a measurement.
{"formula": "C28H20Br2HgN8O2", "space_group": "P-1", "property": "band gap", "method": {"name": "HSE06, without phonons or spin–orbit coupling, but for the values that name the coupling", "program": "dft", "known_error": "In our tests on 150 semiconductors to which it gave 1 to 4 eV, HSE06 missed the measured gap by 0.3 eV on average, and was up to about 1 eV too narrow in ionic ones."}, "notes": ["The change that spin–orbit coupling makes to the gap is from HSE06 made self-consistent with it.", "Coordinates of k are in the reciprocal axes of the conventional cell."], "caution": "The crystal's structure or ground state is in some doubt; see the notes after the results.", "values": {"band_gap_eV": 2.5, "gap_type": "direct", "valence_top_at": "zone-boundary point k = (0, 0.5, −0.5)", "conduction_bottom_at": "zone-boundary point k = (0, 0.5, −0.5)", "least_direct_gap_eV": 2.5, "band_gap_with_spin_orbit_eV": 2.5, "least_direct_gap_with_spin_orbit_eV": 2.5}, "structure": {"cell": {"a": 3.8, "b": 12.009, "c": 14.173, "alpha": 99.27, "beta": 90.89, "gamma": 90.61}, "sites": [["Hg", "1a", 0, 0, 0], ["C", "2i", -0.0024, 0.8959, 0.6616], ["C", "2i", 0.0158, 0.5637, 0.8015], ["C", "2i", 0.0369, 0.4776, 0.7216], ["C", "2i", 0.0421, 0.3037, 0.5709], ["C", "2i", 0.0741, 0.0953, 0.2415], ["C", "2i", 0.1016, 0.6321, 0.2733], ["C", "2i", 0.1281, 0.2075, 0.4042], ["C", "2i", 0.1332, 0.458, 0.1156], ["C", "2i", 0.1922, 0.4943, 0.6354], ["C", "2i", 0.1998, 0.4078, 0.5597], ["C", "2i", 0.1856, 0.0793, 0.7841], ["C", "2i", 0.2459, 0.6524, 0.1865], ["C", "2i", 0.2612, 0.5671, 0.1095], ["C", "2i", 0.2711, 0.0676, 0.6877], ["O", "2i", 0.3143, 0.2773, 0.3738], ["N", "2i", 0.0174, 0.2131, 0.4955], ["N", "2i", 0.0203, 0.9971, 0.8191], ["N", "2i", 0.1011, 0.717, 0.3494], ["N", "2i", 0.177, 0.9758, 0.6264], ["H", "2i", 0.1246, 0.8547, 0.4912], ["H", "2i", 0.1226, 0.6467, 0.7965], ["H", "2i", 0.1495, 0.3911, 0.0546], ["H", "2i", 0.2079, 0.1627, 0.2131], ["H", "2i", 0.2536, 0.1546, 0.8344], ["H", "2i", 0.3055, 0.5762, 0.63], ["H", "2i", 0.3144, 0.4175, 0.4924], ["H", "2i", 0.3432, 0.7363, 0.1818], ["H", "2i", 0.3736, 0.5843, 0.0435], ["H", "2i", 0.4214, 0.1331, 0.661], ["Br", "2i", 0.5657, 0.1709, 0.0259]], "relaxed_in": "r²SCAN+rVV10", "starting_structure": "a measured one from the Crystallography Open Database"}, "ground_state": {"method": "r²SCAN+rVV10", "program": "dft", "energy_above_hull_meV_per_atom": 231, "band_gap_eV": 1.83, "band_gap_with_spin_orbit_eV": 1.83, "magnetic_order": "none"}, "notes_on_the_results": {"notes": ["The conduction bands are as low at the zone-boundary point k = (0, 0, 0.5), to within 0.01 eV.", "The remaining notes are on the crystal's structure and ground state.", "The crystal's relaxation moved far from the starting structure.", "Its volume ends 7% smaller than in the measured structure from which it began. The calculation leaves out thermal and zero-point expansion."]}, "run_times": {"this_property": ["HSE06 single point with band energies (61 atoms, 20 k-points, bands at 4 k-points): 88 s on 32 vCPUs (Intel Xeon).", "HSE06 single point with band energies (61 atoms, 6 k-points, bands at 2 k-points): 25 s on 16 vCPUs (Intel Xeon).", "HSE06+SOC single point with band energies (61 atoms, 6 k-points, bands at 2 k-points): 3.1 min on 32 vCPUs (Intel Xeon).", "Together these used 2.5 vCPU-hours."]}}